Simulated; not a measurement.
{"formula": "AlSb3Se6", "space_group": "P2_1/m", "property": "Bader charges", "method": {"name": "r²SCAN+rVV10, with Bader's analysis of the density", "program": "our DFT code", "known_error": "In our tests on over 100 crystals, our DFT code's and VASP's mean charges of an element differed by 0.01 e in the median, and by about 0.3 e at most, in perchlorates, where our DFT code's match a calculation with all the electrons."}, "notes": ["Sites are numbered by element in the order of the structure's list, and are given only where an element's atoms differ by 0.05 e or more.", "A Bader charge is not an oxidation state: in a salt it's usually smaller, and in an alloy it also counts how the atoms share the space.", "Our own script averages the atoms' charges, and gives any maximum of the density on a bond between two like atoms of a non-metal or metalloid to those atoms.", "The values leave out spin–orbit coupling.", "The remaining notes are on the crystal's structure and ground state.", "Without spin–orbit coupling, a narrow gap in r²SCAN+rVV10 of a compound of Sb, Te, Hg or Tl can be too wide as well as too narrow."], "structure": {"cell": {"a": 12.036, "b": 3.821, "c": 12.79, "beta": 109.14}, "sites": [["Al", "2e", 0.2084, 0.25, 0.4335], ["Sb", "2e", 0.351, 0.25, 0.928], ["Sb", "2e", 0.5744, 0.25, 0.6607], ["Sb", "2e", 0.9431, 0.25, 0.1969], ["Se", "2e", 0.1139, 0.25, 0.9571], ["Se", "2e", 0.2602, 0.25, 0.2615], ["Se", "2e", 0.5645, 0.25, 0.8957], ["Se", "2e", 0.6317, 0.25, 0.471], ["Se", "2e", 0.7456, 0.25, 0.2433], ["Se", "2e", 0.9245, 0.25, 0.5844]], "relaxed_in": "r²SCAN+rVV10", "starting_structure": "a calculated one from the Alexandria database"}, "values": {"mean_charges_e": {"Al": 2.15, "Sb": 1.0, "Se": -0.86}, "charges_of_unlike_sites_e": {"Sb1": 1.04, "Sb2": 1.01, "Sb3": 0.94, "Se1": -0.63, "Se2": -0.87, "Se3": -0.72, "Se4": -1.02, "Se5": -0.63, "Se6": -1.27}, "mean_basin_volumes_Å3": {"Al": 7.3, "Sb": 23.5, "Se": 33.3}}, "ground_state": {"method": "r²SCAN+rVV10", "program": "our DFT code", "energy_above_hull_meV_per_atom": 95, "magnetic_order": "none"}, "run_times": {"this_property": ["Our DFT code, r²SCAN+rVV10 single point with Bader charges (20 atoms, 72 k-points): 20 s on 16 vCPUs (Intel Xeon)."]}}